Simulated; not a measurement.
{"formula": "GaAlO3", "space_group": "Pna2_1", "property": "point defect", "of": {"defect": "Cr on Ga's site", "site": ["Ga", "4a", 0.1811, 0.1495, 0]}, "method": {"name": "r²SCAN supercell at one k-point, searched from several starting structures in PBEsol, corrected for its size, and set against HSE06's band edges", "program": "VASP 6.6.1, with our DFT code for the band edges and the permittivity, and pydefect 0.10.1 for the correction", "known_error": "Twenty-nine levels of Ti to Cu, nearly all in tetrahedral semiconductors, were 0.2 eV from measured ones on average, but both in gaps of over 3.5 eV were 0.8 too high; formation energies were 0.5 eV off for Schottky and Frenkel pairs, nearly all in halides, and a like calculation of neutral oxygen vacancies was 0.8 eV off."}, "notes": ["The remaining notes are on the crystal's structure and ground state.", "The gap in r²SCAN is typically 20 to 30% too narrow, by our tests."], "caution": "Some of these results are doubtful; see the notes after them.", "values": {"host_band_gap_eV": 5.28, "stable_charges": [3, 2, 1, 0, -1], "transition_levels": [{"charges": "+3/+2", "above_valence_band_eV": 0.57, "below_conduction_band_eV": 4.72}, {"charges": "+2/+1", "above_valence_band_eV": 1.15, "below_conduction_band_eV": 4.13}, {"charges": "+1/0", "above_valence_band_eV": 2.6, "below_conduction_band_eV": 2.69}, {"charges": "0/-1", "above_valence_band_eV": 4.52, "below_conduction_band_eV": 0.76}], "formation_energy_with_fermi_level_at_valence_band_top_eV": {"+3": -2.85, "+2": -2.29, "+1": -1.14, "0": 1.46, "-1": 5.98}, "formation_energy_with_fermi_level_in_mid_gap_eV": 1.46, "growth_for_these_energies": {"favours_the_defect": "most", "chemical_potentials_from_elements_at_0_K_eV": {"Cr": -4.44, "Ga": -3.57}, "in_equilibrium_with": ["the phases into which the crystal would decompose, in its place", "solid Ga₂O₃ from the Materials Project", "solid Cr₂O₃ from the Materials Project"]}, "unpaired_electrons": {"+3": 0, "+2": 1, "+1": 2, "0": 3, "-1": 4}, "capture_of_a_carrier": {"charge_before": 1, "captures": "electron", "zero_phonon_line_eV": 2.69, "relaxation_energy_eV": 1.51, "mean_phonon_energy_meV": 81, "huang_rhys_factor": 18.7, "classical_barrier_to_nonradiative_capture_eV": 0.23, "emission_peak_if_radiative_eV": 1.18, "emission_width_at_300_K_eV": 0.86}}, "structure": {"cell": {"a": 4.94, "b": 8.513, "c": 9.063}, "sites": [["Ga", "4a", 0.1811, 0.1495, 0], ["Ga", "4a", 0.1848, 0.8421, 0.1862], ["Al", "4a", 0.1787, 0.4659, 0.2016], ["Al", "4a", 0.1888, 0.1576, 0.4093], ["O", "4a", 0.0175, 0.6793, 0.0592], ["O", "4a", 0.0301, 0.3359, 0.0597], ["O", "4a", 0.0372, 0.0126, 0.5605], ["O", "4a", 0.1491, 0.8308, 0.8223], ["O", "4a", 0.1511, 0.5073, 0.7909], ["O", "4a", 0.1685, 0.155, 0.7954]], "relaxed_in": "r²SCAN", "starting_structure": "a calculated one from the Materials Project"}, "ground_state": {"method": "r²SCAN", "program": "our DFT code", "energy_above_hull_meV_per_atom": 30, "magnetic_order": "none"}, "notes_on_the_results": {"notes": ["Charges from +3 to −1 were calculated, in a supercell of 80 atoms whose images lie 9.8 Å apart. There, at one mean-value k-point, away from Γ, VASP relaxed 31 defect structures with PBEsol, and then, with r²SCAN, the best at each charge that the defect held. A relaxation stops, often at its first step in the second functional, once it is predicted to gain under 4 meV more in the first or 8 meV in the second, and that gain is counted. One that runs out of steps may have up to 50 meV left. The size correction (after Kumagai and Oba) uses a static permittivity of 13.6 to 15.5 by axis. Of two sites it is on the one that is lowest at a charge of +3, by 0.20 eV in PBEsol. Its other charges were started only there, and on another site its levels may differ.", "Aligned by the mean electrostatic potential, HSE06's valence-band top lies 0.87 eV below r²SCAN's, and its conduction-band bottom 0.26 eV above r²SCAN's, whose gap is 4.15 eV with the supercell's settings. Unless it is said below, a deep level stays put while those edges move, so its depth changes by that edge's shift.", "At a charge of +3, it has 4 O at 1.64 to 1.67 Å, where Ga had 4 O at 1.81 to 1.86 Å. At a charge of +2, with one unpaired electron and 86% of the atoms' spin on one Cr, it has 4 O at 1.69 to 1.73 Å, where Ga had 4 O at 1.81 to 1.86 Å. At a charge of +1, with two unpaired electrons and 95% of the atoms' spin on one Cr, it has 4 O at 1.78 Å, where Ga had 4 O at 1.81 to 1.86 Å. At a charge of 0, with three unpaired electrons and 95% of the atoms' spin on one Cr, it has 4 O at 1.85 to 1.94 Å, where Ga had 4 O at 1.81 to 1.86 Å, and lies 0.3 Å off the site. At a charge of −1, with four unpaired electrons and 96% of the atoms' spin on one Cr, it has 4 O at 1.90 to 2.09 Å, where Ga had 4 O at 1.81 to 1.86 Å, and lies 0.3 Å off the site.", "These energies put the crystal 30 meV per atom above its competing phases of other formulas, which is within the functional's error, so it is taken as level with them, which narrows the chemical potentials' range or fixes them.", "At a charge of +1 the defect can capture an electron from the conduction-band bottom, which frees 2.69 eV. The atoms then move, by 3.1 amu^½ Å in mass-weighted distance, and give 1.51 eV to phonons, so the emission peaks at 1.18 eV. Of that relaxation, 0.48 eV is the correction for the cell's size, mostly for the ions' polarisation beyond it. The motion and its forces are only those within the cell. By the forces that set off that motion, the phonons' mean energy is 81 meV, and so the Huang–Rhys factor is 19. That makes the band 0.82 eV wide at half its height in the cold, and 0.86 eV at 300 K. The two states' parabolas cross 0.23 eV up, which is the classical barrier to capture without light. Any error in HSE06's gap passes into these energies. Stiff modes rule the phonons' mean energy, so the Huang–Rhys factor is a lower bound. This isn't the light of a transition within Cr's own d or f shells, which wasn't calculated. In our tests in GaN, this method's emission peaks were 0.15 to 0.9 eV too low.", "At a charge of +1 at least one starting structure didn't settle, or rearranged the whole cell, and is left out. Where Cr has a partly filled d or f shell, its levels are less sure, since r²SCAN misplaces such a shell.", "O₂ is taken as no richer than at 1000 K and 1 bar, and all else is at 0 K. With the Fermi level less than 1.14 eV above the valence-band top its energy is below zero, so it would form until it had pushed the Fermi level back.", "The level (+3/+2) lies inside r²SCAN's own valence band, and would leave the gap if it moved with that edge to HSE06's. By this method, the last hole at a charge of +3 and +2 is bound hardly more deeply, if at all, than one that traps itself in the perfect crystal, which gains 1.29 eV with its self-interaction avoided. So it may belong or pass to the host, and those charges may not be stable. Only the nearest neighbours are listed, so longer bonds may be left out. HSE06 often makes so wide a gap too narrow, by a few tenths of an eV or, in the widest, by over 2 eV, so levels may lie further from one edge or both than is given, and one just inside the true gap may be missed. The edges' error also passes into the formation energies of charged states, and of those with a shallow or localised carrier.", "Another form of this crystal is 3 meV per atom lower, so this one may be unstable to a distortion that this supercell can't hold."]}, "run_times": {"this_property": ["Our DFT code, r²SCAN single point (40 atoms, 24 k-points): 20 s on 4 vCPUs (AMD EPYC).", "Our DFT code, HSE06 single point with band energies (40 atoms, 16 k-points, bands at 1 k-point): 2.2 min on 16 vCPUs (AMD EPYC).", "Our DFT code, r²SCAN single point with band energies (40 atoms, 54 k-points, bands at 4 k-points): 14 s on 16 vCPUs (AMD EPYC).", "Our DFT code, r²SCAN DFPT Γ-point phonons, permittivity and Born charges with their ground state (40 atoms, 24 k-points, further k-points of its own for the field's response): 2.5 min on 16 vCPUs (AMD EPYC).", "pydefect, finite-size charge corrections, 28 runs: 2 to 3 s each on 4 vCPUs, summing to 63 s.", "Its runs, timed or not, include those on the perfect crystal, and any on an element, but not those behind its hull of competing phases."]}}